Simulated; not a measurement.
{"formula": "Sr2ScRh4Sb3", "space_group": "P-4m2", "property": "orbital make-up of the electronic states", "method": {"name": "r²SCAN, with Löwdin's projections of the states", "program": "our DFT code", "known_error": "In our tests on 61 crystals, our DFT code and VASP agreed within 0.05 eV on a centre and 1 point on a share nine times in ten, but another choice of orbitals often changes a share by 10 to 60% of itself, and typically moves a centre by 0.1 eV, or by 0.3 for an early metal's d and 0.7 for a metal's p."}, "notes": ["Our DFT code projects the states on free atoms' orbitals, made orthogonal by Löwdin's method, and our own script averages over energy, so counts and shares are approximate.", "A shell's centre is the mean energy of the middle 80% of its filled states, over all its element's atoms, and its marks are the means around their 10% and 90% points. Its count includes its share of the bonds, so a formally empty shell has one too.", "Energies are from the Fermi level, and states are counted down to −12 eV, or −17 for Sc 3d, Sb 5s and Sb 5p. A shell may have gaps between its marks, so its centre is a mean and needn't be a level. Weight in a distant band can pull a mark far out, and the centre too.", "Densities of states are of both spins, and are converged to about 5%, except beside narrow peaks and in dips. Those at the Fermi level are averaged over about 0.1 eV, so beside a steep edge they take in its tail.", "The rest of the states lies in shells that aren't named, such as most elements' outer s, or in no orbital, as between the atoms. Most metals' empty p shells aren't projected on, so their neighbours' counts and shares take in part of that weight.", "The empty d shell of Sr is projected on for the shares, and not for the counts.", "The d shells of Sr and Sc are wide enough to take in part of the neighbours' states, so their weight in the filled states and at the Fermi level can be too high.", "These states are calculated without spin–orbit coupling, which would split Sb 5p."], "values": {"filled_shells": {"Sc 3d": {"electrons_per_atom": 1.8, "centre_eV": -2.29, "lower_mark_eV": -5.1, "upper_mark_eV": -0.3}, "Rh 4d": {"electrons_per_atom": 8.6, "centre_eV": -2.52, "lower_mark_eV": -4.3, "upper_mark_eV": -1.2}, "Sb 5s": {"electrons_per_atom": 1.6, "centre_eV": -10.21, "lower_mark_eV": -10.7, "upper_mark_eV": -6.5}, "Sb 5p": {"electrons_per_atom": 3.7, "centre_eV": -3.68, "lower_mark_eV": -5.1, "upper_mark_eV": -0.7}}, "states_at_the_fermi_level_per_eV_per_atom": 0.47, "mean_states_per_eV_per_atom_in_ranges_from_the_fermi_level": {"−1.5 to 0 eV": 0.54, "−0.3 to 0 eV": 0.69, "0 to 0.3 eV": 0.59, "0 to 1.5 eV": 0.54}, "shares_at_the_fermi_level_percent": {"Rh 4d": 39, "Sb 5p": 23, "Sr 4d": 15, "Sc 3d": 11, "Sb 5s": 1, "the rest": 11}, "states_at_the_fermi_level_per_eV_per_atom_of_its_element": {"Sr 4d": 0.35, "Sc 3d": 0.51, "Rh 4d": 0.46, "Sb 5s": 0.022, "Sb 5p": 0.37}}, "structure": {"cell": {"a": 4.396, "c": 11.236}, "sites": [["Sr", "2g", 0, 0.5, 0.2561], ["Sc", "1a", 0, 0, 0], ["Rh", "1c", 0.5, 0.5, 0.5], ["Rh", "1d", 0, 0, 0.5], ["Rh", "2g", 0, 0.5, 0.8632], ["Sb", "1b", 0.5, 0.5, 0], ["Sb", "2g", 0, 0.5, 0.6302]], "relaxed_in": "r²SCAN", "starting_structure": "a calculated one from the Alexandria database"}, "ground_state": {"method": "r²SCAN", "program": "our DFT code", "energy_above_hull_meV_per_atom": 48, "magnetic_order": "none"}, "notes_on_the_results": {"notes": ["Within 1.5 eV of the Fermi level the density of states, per eV and atom and averaged over about 0.1 eV, is highest (0.78) at the lower end of that range. Within 1.5 eV of the Fermi level it is lowest (0.36) at +0.95 eV."]}, "run_times": {"this_property": ["Our DFT code, r²SCAN single point with density of states, 2 runs (10 atoms, 256 k-points, 1,350-point k-mesh for the density of states): 39 to 43 s each on 16 vCPUs (AMD EPYC).", "Of these, the runs added for the analysis of the shells (methods run: r²SCAN) used 10 vCPU-minutes.", "Of these, the runs added for the analysis of the Fermi level (methods run: r²SCAN) used 11 vCPU-minutes.", "A calculation may also rest on runs that weren't added for it."]}}